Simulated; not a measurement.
{"formula": "Co2TiSe3", "space_group": "P2_1/m", "property": "one free layer's structure and bands, and the energy to peel it off the crystal", "method": {"name": "r²SCAN+rVV10", "program": "dft", "known_error": "Layers with moments or a Hubbard U are all but untested against measurement, and in our tests of r²SCAN+rVV10 on others its exfoliation energies lay within the wide scatter of measurements for three crystals and 35% under the one measurement for a fourth, and of gapless layers only graphene has been compared, whose work function it put 0.3 eV too low."}, "notes": ["The layer's values leave out spin–orbit coupling.", "The free layer keeps the order of spins that it has within the crystal, though the crystal as a whole is antiferromagnetic, and no other was tried.", "r²SCAN can give a metal moments that the real one lacks, so the layer's may be false, and so may the bands that it has with them.", "The shortest contact between the crystal's layers is Se–Se.", "The layer was relaxed with about 14 Å of vacuum between its images, keeping its symmetry, and wasn't tested for distortions or unstable vibrations. Its cell is converged to about 0.3% by its stress, with any steps made between relaxations in fixed cells.", "The space group and the ground state are the bulk crystal's, as are the sizes of the errors in the later notes, though their warnings about the method hold for the layer too.", "The remaining notes are on the crystal's structure and ground state.", "Without a U, r²SCAN+rVV10 can turn an insulating sulfide or selenide with moments into a metal, as r²SCAN did GaV₄S₈ in our tests, though most such metals had no gap in HSE06 either.", "r²SCAN+rVV10 can give a metal moments that are too large, or that the real one lacks, and can choose the wrong order.", "r²SCAN puts the magnetic metals Cr, Fe and Co too low in energy beside many of their compounds, so this crystal's energy above the hull may be too high."], "caution": "The crystal's structure or ground state is in some doubt; see the notes after the results.", "structure": {"free_layer": {"layer_group_in_its_standard_setting": "p2_1/m11", "cell": {"a": 3.524, "b": 10.592, "gamma": 90.0}, "columns": ["element", "x", "y", "height_Å", "moment_within_its_sphere_μB"], "atoms": [["Co", 0.75, 0.9625, -0.638, 1.88], ["Co", 0.75, 0.586, -0.008, 1.82], ["Co", 0.25, 0.414, 0.008, 1.82], ["Co", 0.25, 0.0375, 0.638, 1.88], ["Ti", 0.75, 0.2205, -0.249, -0.14], ["Ti", 0.25, 0.7795, 0.249, -0.14], ["Se", 0.25, 0.0919, -1.719, 0.07], ["Se", 0.75, 0.415, -1.612, 0.07], ["Se", 0.75, 0.7549, -1.596, 0.06], ["Se", 0.25, 0.2451, 1.596, 0.06], ["Se", 0.25, 0.585, 1.612, 0.07], ["Se", 0.75, 0.9081, 1.719, 0.07]], "relaxed_in": "r²SCAN+rVV10"}, "bulk_crystal": {"cell": {"a": 7.058, "b": 3.524, "c": 9.663, "beta": 103.14}, "sites": [["Co", "2e", 0.0349, 0.25, 0.4306], ["Co", "2e", 0.5896, 0.25, 0.0855], ["Ti", "2e", 0.2425, 0.25, 0.7102], ["Se", "2e", 0.5896, 0.25, 0.8363], ["Se", "2e", 0.7196, 0.25, 0.4892], ["Se", "2e", 0.9357, 0.25, 0.1748]], "relaxed_in": "r²SCAN+rVV10", "starting_structure": "a calculated one from the Alexandria database"}}, "values": {"exfoliation_energy_meV_per_Å2": 20.9, "exfoliation_energy_meV_per_atom": 65, "layer_band_gap_eV": 0.0, "layer_states_at_fermi_level_per_eV_per_atom": 0.31, "layer_work_function_eV": 5.06, "layer_magnetic_order": "ferromagnetic", "layer_net_moment_μB_per_formula_unit": 3.8, "layer_thickness_between_outermost_nuclei_Å": 3.44, "layer_strain_when_freed_percent": 0.0, "layer_spacing_in_the_crystal_Å": 6.27, "shortest_contact_between_layers_Å": 3.61}, "ground_state": {"method": "r²SCAN+rVV10", "program": "dft", "energy_above_hull_meV_per_atom": 93, "magnetic_order": "antiferromagnetic", "kind_of_order_is_decided_in_this_method": false}, "notes_on_the_results": {"notes": ["The remaining notes are on the crystal's structure and ground state.", "The magnetic order is undecided, since the lowest states are too close to rank with confidence."]}, "run_times": {"this_property": ["r²SCAN+rVV10 single point, 9 runs (spin-polarised): from 27 s (12 atoms, 96 k-points, cell with vacuum) to 21 min (24 atoms, 576 k-points) on 16 vCPUs (AMD EPYC), summing to 68 min.", "r²SCAN+rVV10 relaxation in a fixed cell, 3 runs (12 atoms, 96 k-points, spin-polarised, cell with vacuum): from 36 s (4 steps) to 48 s (5 steps) on 16 vCPUs (AMD EPYC), summing to 2.1 min.", "r²SCAN+rVV10 single point with band energies (12 atoms, 96 k-points, bands at 132 k-points, spin-polarised, cell with vacuum): 57 s on 16 vCPUs (AMD EPYC).", "Together these used 19 vCPU-hours."]}}